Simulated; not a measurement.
{"formula": "RbFe(SO4)2", "space_group": "P-3", "property": "magnetic ordering temperature, exchange couplings and magnons", "method": {"name": "r²SCAN+U (U = 2.5 eV on Fe) fit to collinear orders' energies, with a classical Monte Carlo", "program": "The DFT code and UppASD 6.0.2", "known_error": "On oxides and fluorides with a U it was mostly too low, and came within a quarter of the measured ordering temperature for 7 of 9 in our first test but only 1 of 11 in a second, where it gave 0.1 to 2 times the measured one, and it was far too high for a ferromagnetic iodide."}, "notes": ["These values belong to the calculated collinear order, which may well not be the real one, and another order would have others.", "The couplings are from the energies of collinear orders, with the relaxed crystal held. 6 runs were made, in cells of up to 24 atoms. The k-meshes have 24 to 36 points.", "The model leaves out anisotropy, which can hold a collinear order against a small gain.", "The Curie–Weiss temperature is much rougher than an ordering temperature, and can have the wrong sign where couplings compete.", "A coupling's neighbours are the number of such pairs that an atom of its first site has, on average.", "With the same couplings, quantum spins S would have mean-field and Curie–Weiss temperatures (S + 1)/S times as large as these classical ones.", "With a U the couplings and magnons may still be too strong. Classical spins order too low, which can hide that in the temperature.", "The remaining notes are on the crystal's structure and ground state.", "In our tests on oxides, the gap in r²SCAN with a U missed measured ones by 0.5 eV on average, and was about as often too wide as too narrow.", "r²SCAN+U can choose the wrong magnetic order, or give one to a crystal that really has none."], "caution": "Some of these results are doubtful; see the notes after them.", "values": {"neel_temperature_K": null, "mean_field_temperature_K": null, "curie_weiss_temperature_K": -26, "model_keeps_the_order": false, "magnon_bandwidth_meV": null, "mean_spins_with_what_they_induce_μB": {"Fe": 5.0}, "chief_couplings": [{"pair": "Fe–Fe", "distance_Å": 4.87, "neighbours": 6, "spins": "67% opposed", "J_meV": -1.12}]}, "structure": {"cell": {"a": 4.871, "c": 8.328}, "sites": [["Rb", "1a", 0, 0, 0], ["Fe", "1b", 0, 0, 0.5], ["S", "2d", "1/3", "2/3", 0.2964], ["O", "2d", "1/3", "2/3", 0.1222], ["O", "6g", 0.0703, 0.36, 0.3569]], "relaxed_in": "r²SCAN+U (U = 2.5 eV on Fe)", "starting_structure": "a calculated one from the Materials Cloud three-dimensional crystals database, as copied in the data set Massive Atomic Diversity"}, "ground_state": {"method": "r²SCAN+U", "program": "dft", "energy_above_hull_meV_per_atom": 0, "magnetic_order": "antiferromagnetic"}, "notes_on_the_results": {"notes": ["They are fitted to E = −Σ J e·e over pairs of unit vectors, so a positive J favours parallel spins. There are 2 couplings, out to 8.3 Å, which take in those of longer bonds. Of the couplings, 1 is too small to tell from none, and taken as none. The fit misses the energies by 0.01 meV per spin, where those energies span 4.5 meV per spin.", "All of one atom's couplings add up to: Fe +2.23 meV. In such a sum each counts as positive where it favours this order. In the model, parallel spins lie 4.5 meV per spin above this order, with the structure held.", "Cooled in UppASD, the model ends in a spiral or canted state, 0.56 meV per spin below this order. That gain is 33.3% of the cooled state's energy. In that state the Fe–Fe pairs at 4.87 Å that are parallel in this order have a mean cosine of −0.50, and the Fe–Fe pairs at 4.87 Å that are opposed in this order have a mean cosine of −0.50.", "In a classical Monte Carlo (UppASD) the cooled state orders at 4.0 K, against 13 K in mean field. Since that state isn't the collinear order that was calculated, neither of its temperatures is given as a value. In one direction its order has next to no stiffness, since its layers or chains are hardly coupled or since couplings cancel, and a lone layer or chain of such spins never quite orders. So the Monte Carlo's figure is only an estimate: the temperature at which the order spreads across the finite sample that was simulated, or across one of its layers. Whether and where the real crystal orders would depend on its anisotropy and on quantum fluctuations, which are left out."]}, "run_times": {"this_property": ["r²SCAN+U single point, 4 runs (24 atoms, spin-polarised): from 8 s (24 k-points) to 11 s (36 k-points) on 16 vCPUs (AMD EPYC), summing to 39 s.", "r²SCAN+U single point, 2 runs (24 atoms, 36 k-points, spin-polarised): 16 to 17 s each on 4 vCPUs (AMD EPYC).", "UppASD, classical Heisenberg Monte Carlo temperature scan with the model's ground state (2 spins and 6 couplings per cell, supercells of some thousands of spins): 43 s on 16 vCPUs (Intel Xeon).", "Together these used 24 vCPU-minutes."]}}